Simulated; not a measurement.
{"property": "capture of carriers at a defect's level", "host": "monoclinic HfO₂", "formula": "HfO2", "space_group": "P2_1/c", "defect": "Ba on a site of Hf next to Y on a site of Hf", "symbol": "Ba_Hf–Y_Hf", "level": "(-2/-3)", "method": "Every value is calculated by DFT, and not measured, in our plane-wave PAW DFT code. Each is under its method's name: the screened hybrid HSE06; DD-r²SCAN, which is r²SCAN with a share of 1/ε∞ = 0.22 of unscreened exact exchange; the middle-range hybrid HISS; or plain r²SCAN, whose gap is too narrow. The cell has 144 sites, on r²SCAN's lattice, with one mean-value k-point and smooth cutoffs centred on 510 eV (HSE06 and HISS) and 540 eV (DD-r²SCAN and r²SCAN). Each charge's start came from a search of many sites, shapes and spins in r²SCAN and HSE06, on an earlier build. HSE06 relaxed those starts. To find two states that a downhill path joins, one charge's structure is then given the other charge and relaxed. Each method relaxed both states at those spins, and followed each along the line through the minima, with closed shells kept unpolarised. Lower electronic states were searched for at both minima's structures, and not at the other points. The points take a looser SCF tolerance than the default, which moved a test's energy by under 0.2 meV. Where the carrier leaves its orbital on the defect, the difference of the two curves is extended as a straight line. Levels have Kumagai and Oba's correction (Phys. Rev. B 89, 195205), and count from that method's own band edges. The ions beyond the cell are added, as a second vibration that a point charge displaces, to the relaxation energies, Huang–Rhys factors, light, barriers and cross-sections. Cross-sections follow Alkauskas, Yan and Van de Walle (Phys. Rev. B 90, 075202), on each method's anharmonic curves. All take HSE06's electron–phonon coupling with the bands within 26 meV of the edge, uncorrected for the cell's charge, and a point charge's Sommerfeld factor at HSE06's harmonic mean mass. That analysis is by our own code. There is no spin–orbit coupling, dispersion term, vibrational entropy or narrowing of the gap by vibrations.", "lab_check": {"result": "This kind missed most of the marks that were set before it was compared with measurements. Only its levels passed. The figures are HSE06's, mostly for Si, Ge and GaN, and no gate oxide or silicon nitride was checked.", "levels": "Passed in HSE06 and DD-r²SCAN, and missed in the other two. 55 of 57 were found, and missed by 0.13 eV on average (10% of the gap), and by up to 0.67. DD-r²SCAN's missed by 0.13, HISS's by 0.18 and r²SCAN's by 0.28. Differences within a host missed by 0.14 eV, which is 90% of their mean size, though those over 0.2 eV had the right sign in 93% of pairs. The only three in oxides (Ga₂O₃ and ZnO) were all about 0.4 eV too shallow (34 to 71% of their depth). HSE06's gaps of GaN and AlN are 8% too narrow, and the other hybrids' 5 to 16% too wide. Oxides' gaps may be further off.", "relaxation_energies": "Missed. 20 were too large by 0.17 eV on average (53% of the measured mean), as an offset and not a factor, and the other hybrids' were larger still. In GaN about 0.07 eV of that comes from how the measured ones are defined. Changes within a host were good to 28%, and those over 0.1 eV had the right sign in 96% of pairs. Ten phonon energies were 37% too low, largely as they leave out the ions beyond the cell.", "light": "Missed. All 16 energies were too low, by 0.45 eV on average (17%; DD-r²SCAN's missed by 12% and HISS's by 11%) and by up to 1.3 in ZnO, though changes over 0.2 eV within a host all had the right sign. Ten widths in GaN were within 11% on average, but their order was unreliable.", "cross_sections": "Missed badly. 30 of 44 got a value. The 16 that release under three times their relaxation energy were off by a median factor of 10, and by up to 10⁵. The other 14 were off by a median factor of about 6,000, and by up to 10¹⁰ or more, nearly all too low, as were all 7 at attractive centres.", "barriers": "Missed. The cross-sections' own had a value for only 11, which missed by 0.02 eV on average, or as much as their size. Of the 16 classical barriers on the curves, 8 were under 0.1 eV, and the rest were 0.12 to 2.3 eV. So a high barrier or a small cross-section here doesn't show that the real capture is slow."}, "known_error": "A random sample, of 69 levels of 25 defects, was repeated in HSE06 in a cell about twice as large, at one k-point. In gaps over 2 eV the levels moved by 0.3% of the gap on average, the relaxation energies by 1.5% of their mean and the barriers by 5% of theirs. In narrower gaps those were 1.3%, 7% and 27%, the last mostly in a few cases. Cross-sections typically moved under twofold, but at worst by over 10⁵ (in Ge). By the later, fuller set of those repeats, about one in nine distances between the minima, and one in seven Huang–Rhys factors, moved by 10% or more. Searching 26 crossings in all coordinates changed their barriers by about 20% of their mean, and lowered 5 by over 0.1 eV. In a small cell, VASP's HSE06 repeated 172 sums of the two relaxation energies to 0.3% of their mean in the wider gaps, and to 0.5% in the narrower. In one more it ended in another electronic state, and was 55% higher. A barrier that rests on an extended curve is rough. Searching 61 defects again, with three times the random moves, found a lower state at 7 of their 183 stable charges (4%).", "definitions": "Q is the mass-weighted distance along the straight line from the higher charge's minimum (x = 0) to the lower's (x = 1). A charge's relaxation energy is its energy at the other's structure above its own minimum. Its phonon energy is from the cell's curvature along Q about that minimum, and its Huang–Rhys factor counts the phonons in its relaxation. A barrier on the curves is the least classical energy at which the two states meet, with the carrier at its band's edge. Tunnelling or a crossing off the line can make a real activation energy far lower, and a repulsive centre's field adds to it. Marcus's is (released − λ)²/4λ, for the mean relaxation energy λ, where the two are within twofold. A capture is inverted if it releases more than the final charge's relaxation energy. Light's energies are vertical ones, between the level and that band's edge. They're given where they lie in the gap and both charges keep the carrier on the defect, and don't show that it glows. A width is at half height, for a Gaussian. It takes one vibration along the line for all those in the cell, and so is narrower than they would give wherever soft and stiff ones both take part. A cross-section is for direct capture by many phonons alone, into one final structure, and is the coefficient over √(3kT/m), with the density-of-states mass. It leaves out capture through excited or hydrogen-like states, other vibrations, Auger capture and light, so a real one can be far larger. The carrier is taken to be in its band, though many oxides trap holes by themselves. A host's atom between the sites, with an empty site beside it, has sometimes just swung aside by about 1 Å, with its bonds whole. A small v is a vacancy.", "notes_with_values_in_HSE06_unless_they_name_another_method": ["In this host HSE06 traps a hole with no defect, about 0.11 eV from its band's edge. So a defect binds one only by as much as its level is deeper than that.", "Some of these results are doubtful; see the notes after them."], "band_gap_eV": {"HSE06": 5.72, "DD-r²SCAN": 6.58, "HISS": 6.58, "r²SCAN": 4.59}, "level_above_valence_band_eV": {"HSE06": 1.58, "DD-r²SCAN": 2.04, "HISS": 2.04, "r²SCAN": 0.93}, "distance_between_the_minima_u½Å": {"HSE06": 4.36, "DD-r²SCAN": 4.59, "HISS": 4.2, "r²SCAN": 4.29}, "longest_move_of_an_atom_Å": {"HSE06": 0.24, "DD-r²SCAN": 0.27, "HISS": 0.24, "r²SCAN": 0.23}, "part_of_each_relaxation_energy_from_ions_beyond_the_cell_eV": 0.28, "states": [{"charge": -2, "net_spin_μB": 1, "structure_in_HSE06": "One Ba lies 0.33 Å from a 7-fold site of Hf, with 7 O at 2.37 to 2.64 Å. One Y lies on a 7-fold site of Hf, with 7 O at 2.13 to 2.37 Å. Those two atoms are 3.48 Å apart.", "relaxation_energy_eV": {"HSE06": 1.15, "DD-r²SCAN": 1.27, "HISS": 1.36}, "phonon_energy_meV": {"HSE06": 22, "DD-r²SCAN": 22, "HISS": 25, "r²SCAN": 19}, "Huang_Rhys_factor": {"HSE06": 43.0, "DD-r²SCAN": 48.0, "HISS": 47.0, "r²SCAN": 26.0}}, {"charge": -3, "net_spin_μB": 0, "structure_in_HSE06": "One Ba lies on a 7-fold site of Hf, with 7 O at 2.35 to 2.58 Å. One Y lies on a 7-fold site of Hf, with 7 O at 2.13 to 2.37 Å. Those two atoms are 3.41 Å apart.", "relaxation_energy_eV": {"HSE06": 1.59, "DD-r²SCAN": 1.67, "HISS": 1.73, "r²SCAN": 1.38}, "phonon_energy_meV": {"HSE06": 24, "DD-r²SCAN": 23, "HISS": 25, "r²SCAN": 22}, "Huang_Rhys_factor": {"HSE06": 59.0, "DD-r²SCAN": 63.0, "HISS": 60.0, "r²SCAN": 53.0}}], "electron_capture": {"reaction": "Ba_Hf–Y_Hf(-2) + e⁻ → Ba_Hf–Y_Hf(-3)", "centre": "repulsive", "energy_released_eV": {"HSE06": 4.14, "DD-r²SCAN": 4.54, "HISS": 4.53, "r²SCAN": 3.66}, "Marcus's_barrier_eV": {"HSE06": 1.4, "DD-r²SCAN": 1.6, "HISS": 1.45, "r²SCAN": 1.63}, "emitted_light_eV": {"HSE06": 2.55, "DD-r²SCAN": 2.87, "HISS": 2.8, "r²SCAN": 2.27}, "its_width_at_0_K_eV": {"HSE06": 0.57, "DD-r²SCAN": 0.58, "HISS": 0.61, "r²SCAN": 0.54}, "absorbed_light_that_frees_the_carrier_eV": {"HSE06": 5.29, "DD-r²SCAN": 5.8, "HISS": 5.89, "r²SCAN": 4.37}, "direct_multiphonon_cross_section_at_300_K_cm²": {"HSE06": "under 1e-24", "DD-r²SCAN": "under 1e-24", "HISS": "under 1e-24", "r²SCAN": "under 1e-24"}, "in_HSE06": {"coupling_eV_per_u½Å": 0.015, "coupling_taken_at": "Ba_Hf–Y_Hf(-3)", "Sommerfeld_factor_at_300_K": 0.00016}}, "hole_capture": {"reaction": "Ba_Hf–Y_Hf(-3) + h⁺ → Ba_Hf–Y_Hf(-2)", "centre": "attractive", "energy_released_eV": {"HSE06": 1.58, "DD-r²SCAN": 2.04, "HISS": 2.04, "r²SCAN": 0.93}, "barrier_rests_on_an_extended_curve_in": "HSE06, DD-r²SCAN, HISS and r²SCAN", "barrier_on_the_curves_eV": {"HSE06": 0.08, "r²SCAN": 0.04}, "Marcus's_barrier_eV": {"HSE06": 0.01, "DD-r²SCAN": 0.06, "HISS": 0.04, "r²SCAN": 0.0}, "emitted_light_eV": {"HSE06": 0.43, "DD-r²SCAN": 0.78, "HISS": 0.68, "r²SCAN": 0.22}, "its_width_at_0_K_eV": {"DD-r²SCAN": 0.44, "HISS": 0.47}, "absorbed_light_that_frees_the_carrier_eV": {"HSE06": 3.17, "DD-r²SCAN": 3.71, "HISS": 3.77, "r²SCAN": 2.31}, "doubts_on_the_cross_section": "A value over 1.4e-14 cm² passes what s-wave scattering allows at 300 K, so it only shows that the capture is very fast.", "direct_multiphonon_cross_section_at_300_K_cm²": {"HSE06": 2.6e-14, "DD-r²SCAN": 1.6e-15, "HISS": 5.6e-15, "r²SCAN": 8.2e-14}, "its_range_among_the_hybrids_in_decades": 1.2, "in_HSE06": {"coupling_eV_per_u½Å": 0.0064, "coupling_taken_at": "Ba_Hf–Y_Hf(-2)", "Sommerfeld_factor_at_300_K": 45.0, "coefficient_at_300_K_cm³_per_s": 1.7e-07, "cross_section_cm²": {"150 K": 3.5e-14, "450 K": 2.4e-14}, "its_activation_energy_near_300_K_eV": -0.01}}, "agreement_between_methods": {"the_level_lies": {"in the gap's lower half": "HSE06, DD-r²SCAN, HISS and r²SCAN"}, "the_lower_barrier_on_the_curves_is": {"the hole's": "HSE06, DD-r²SCAN, HISS and r²SCAN"}, "the_electron's_capture_is": {"inverted": "HSE06, DD-r²SCAN, HISS and r²SCAN"}, "range_of_λ_among_the_hybrids_as_percent_of_its_mean": 12}, "atoms_in_HSE06": {"orbital_that_takes_the_carrier": "By Löwdin's projections at x = 0.5 and one k-point, which can make like atoms differ, it has 43% on O9 (mostly p) and 35% on O15 (mostly p), and 8% on the half of the atoms that is furthest from the defect.", "bonds_and_near_distances_that_change_most_Å_from_-2_to_-3": ["O9–O15 2.05 → 2.37", "Hf1–O15 2.603 → 2.412", "O13–Ba1 3.398 → 3.578", "O9–Hf2 2.922 → 3.099", "O16–Hf1 2.084 → 2.216", "O14–Ba1 3.511 → 3.639", "O15–Hf3 2.132 → 2.034"], "columns": "atom | place at x = 0, in Å from the defect's middle | move to x = 1, in Å | moments at x = 0 and 1, in μB | Bader charges likewise", "nearest_atoms": ["Ba1 | 1.24 1.21 0.17 | -0.16 0.06 0.01 | 0.04 0.00 | 1.56 1.54", "Y1 | -1.24 -1.21 -0.17 | 0.00 0.00 -0.01 | 0.00 0.00 | 2.26 2.25", "O1 | -3.07 -2.25 -0.49 | 0.01 0.00 0.00 | 0.00 0.00 | -1.37 -1.38", "O2 | -2.38 0.48 0.58 | 0.01 0.01 0.00 | 0.00 0.00 | -1.36 -1.36", "O3 | 0.24 -0.20 -1.49 | -0.01 -0.01 -0.02 | 0.00 0.00 | -1.39 -1.40", "O4 | -0.47 -2.76 1.31 | 0.01 -0.01 -0.01 | 0.00 0.00 | -1.41 -1.41", "O5 | -0.18 -0.25 1.64 | -0.04 -0.02 0.03 | 0.00 0.00 | -1.39 -1.39", "O6 | -2.11 -0.39 -2.16 | -0.01 0.01 0.00 | 0.00 0.00 | -1.36 -1.36", "O7 | 2.22 3.26 -0.47 | -0.01 0.00 -0.01 | 0.00 0.00 | -1.34 -1.33", "O8 | -0.01 -2.82 -1.40 | 0.01 0.00 0.00 | 0.00 0.00 | -1.40 -1.41", "O9 | 3.45 0.36 0.67 | -0.23 0.05 -0.07 | 0.47 0.00 | -1.07 -1.35", "O10 | 1.88 2.11 2.45 | 0.00 0.01 -0.01 | 0.00 0.00 | -1.34 -1.34", "O11 | -0.18 2.58 -1.51 | -0.04 0.03 -0.04 | 0.01 0.00 | -1.40 -1.40", "O12 | -0.62 2.65 1.37 | -0.07 0.05 0.03 | 0.01 0.00 | -1.40 -1.40", "O13 | 3.16 -0.48 -2.06 | 0.04 -0.03 -0.01 | 0.00 0.00 | -1.38 -1.38", "O14 | 2.17 -2.13 -0.42 | 0.03 -0.02 0.00 | 0.00 0.00 | -1.37 -1.38", "Hf1 | 3.99 -1.32 -0.31 | 0.01 0.13 0.12 | 0.00 0.00 | 2.75 2.74", "O15 | 5.25 -0.03 1.57 | 0.08 -0.10 -0.04 | 0.42 0.00 | -1.12 -1.40", "Hf2 | 6.12 1.47 0.26 | 0.01 -0.04 0.03 | 0.00 0.00 | 2.77 2.77", "O16 | 5.05 -2.74 -1.41 | 0.00 0.01 0.02 | 0.00 0.00 | -1.41 -1.42", "Hf3 | 5.75 -1.61 2.91 | 0.02 0.03 -0.03 | 0.02 0.00 | 2.75 2.75"]}, "curves_in_HSE06": {"columns": "x | Q in u½Å | the cell's energy in eV above its own minimum, of Ba_Hf–Y_Hf(-2) | of Ba_Hf–Y_Hf(-3). Brackets mark a point that the curve leaves out, as one charge's electrons are changing their state there or before it, and a dash one that wasn't obtained.", "points": ["-1.38 | -6.03 | 2.618 | (7.692)", "-1.04 | -4.55 | 1.420 | 5.755", "-0.71 | -3.08 | 0.619 | 3.963", "-0.37 | -1.60 | 0.158 | 2.492", "0.00 | 0.00 | 0.000 | 1.306", "0.25 | 1.09 | 0.066 | 0.726", "0.50 | 2.18 | 0.253 | 0.319", "0.75 | 3.27 | 0.536 | 0.079", "1.00 | 4.36 | 0.867 | 0.000", "1.33 | 5.80 | (1.083) | 0.138", "1.69 | 7.38 | – | 0.599", "2.06 | 8.98 | – | 1.402", "2.44 | 10.64 | – | 2.605"]}, "host_crystal": {"primitive_cell_Å": ["5.1136 0.0000 -0.0068", "0.0000 5.1816 0.0000", "-0.8647 0.0000 5.2237"], "supercell_matrix": [[-1, 2, -1], [1, 2, 1], [2, -1, -1]], "nearest_image_Å": 12.4, "means_over_directions_in_r²SCAN": {"optical_permittivity": 4.55, "static_permittivity": 17.6, "mean_longitudinal_optical_phonon_meV": 83}, "masses_of_one_band_and_valley_in_HSE06": {"electron": {"density_of_states": 1.6, "harmonic_mean": 1.3}, "hole": {"density_of_states": 3.1, "harmonic_mean": 2.7}}}, "notes_on_the_results": {"notes_with_values_in_HSE06_unless_they_name_another_method": ["This Ba_Hf–Y_Hf(-2) lies 0.26 eV above the lowest that was found at that charge, and so is metastable. The level between the two charges' lowest states is at 1.84 eV from the valence band's edge.", "Ba_Hf–Y_Hf(-2) is never the lowest charge if another defect of the same atoms counts at -1 (a negative U), by at least 0.04 eV: -1 and -3 are equal at 1.88 eV from the valence band's edge.", "In the search for starts this pair at -3 lay above its separated parts at every Fermi level, so there it isn't bound, and would last only while they can't move."]}, "run_times": ["HSE06 relaxation and search for lower electronic states in our DFT code, 4 runs (144 atoms): 30 to 54 s each on one H100.", "HSE06 in our DFT code: both charges' relaxations, the points of both curves, and the searches for lower electronic states (144 atoms): 212 s on one H100.", "HSE06 relaxation of the perfect supercell, and band edges in the primitive cell, in our DFT code (144 atoms): 19 s on one H200.", "HSE06 electron–phonon couplings with the band edges in our DFT code (144 atoms): 162 s on one H100.", "DD-r²SCAN in our DFT code: both charges' relaxations, the points of both curves, and the searches for lower electronic states (144 atoms): 288 s on one H100.", "DD-r²SCAN relaxation of the perfect supercell, and band edges in the primitive cell, in our DFT code (144 atoms): 17 s on one H200.", "HISS in our DFT code: both charges' relaxations, the points of both curves, and the searches for lower electronic states (144 atoms): 319 s on one H100.", "HISS relaxation of the perfect supercell, and band edges in the primitive cell, in our DFT code (144 atoms): 49 s on one H200.", "r²SCAN in our DFT code: both charges' relaxations, the points of both curves, and the searches for lower electronic states (144 atoms): 1,343 s on 32 vCPUs (AMD EPYC 9755).", "r²SCAN relaxation of the perfect supercell, and band edges in the primitive cell, in our DFT code (144 atoms): 20 s on 32 vCPUs (AMD EPYC)."]}